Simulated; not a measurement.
{"title": "On bare monoclinic HfO₂(-111), TaF₅ hands one F to one Hf atom, while the rest of it bonds to an O atom", "sort": "barrier of a ligand's transfer to an oxide", "process": "A model of a step in thermal atomic layer etching. Materials and reagents are varied systematically, so this pair needn't be a known or workable etch.", "equation": "O* + TaF₅ → O–TaF₄* + F*", "notation": "A star marks what is bound to the surface. Each gas is the one written molecule, though some would condense or form dimers, as those of Al and Ga do strongly.", "surface": "bare monoclinic HfO₂(-111). The reacting atom is one of the top Hf atoms, chosen for its low coordination. It starts with 6 O as neighbours. Only paths that hand the ligand to that atom were searched.", "series": [{"series": "On oxides, TaF₅ hands one F to a metal atom, while the rest of it bonds to an O atom", "what_changes": "the surface", "here": "bare monoclinic HfO₂(-111)"}, {"series": "On bare monoclinic HfO₂(-111), a reagent hands one F to one Hf atom, while the rest of it bonds to an O atom", "what_changes": "the reagent", "here": "TaF₅"}, {"series": "On bare monoclinic HfO₂(-111), MF₅ hands one F to one Hf atom, while the rest of it bonds to an O atom", "what_changes": "the central atom M", "here": "Ta"}], "method": {"slab": "The slab was cut from the bulk crystal, with 3 trilayers, of which the lowest is held. Its back is bare and relaxed. For this record DFT relaxed all but the 36 held atoms of the slab's 108 (Hf₃₆O₇₂), in a periodic cell of 11.87 by 12.09 Å at 114° (1.31 nm²) that is 25 Å high.", "dft": "Plane-wave PAW DFT, with a cutoff of 570 eV (around which the plane waves fade out), the Γ point alone, Gaussian smearing of 0.02 eV and a dipole correction. Each gas is one molecule in a box, at the same cutoff. Structures were converged on r²SCAN+rVV10's own forces, to 0.03 eV/Å unless a doubt says otherwise, by our optimiser, in which a learned potential only chooses the next point. Each energy is then a single point with a search for lower electronic states, magnetic ones included. The values in HSE06-D3(BJ), rev-vdW-DF2, RPBE and ωB97M-V are such single points on r²SCAN+rVV10's structures, and not those methods' own minima or saddles. RPBE has no dispersion term, so can put a state that dispersion binds, as it does a large adsorbed molecule, far too high.", "search": "Paths were searched with the potential PET-MAD (PET-MAD-S 1.6, learned from r²SCAN without spin), with D3(BJ) added. From 40 choices of reacting atoms it relaxed 224 poses with the bonds half made, tried to climb from 33 of them to saddles, and drove the bonds from 20 other starts, and found 43 paths, repeats included. The choices were of these sorts: Ta goes to a bridging O of the same Hf atom; Ta goes to a bridging O that isn't bonded to that Hf atom. 6 of the lowest paths were then tried in DFT. The record gives one that runs downhill from the gas if there is one, and otherwise the lowest, preferring those without side reactions. Each saddle has a negative curvature in DFT, and was followed down on both sides. A lower path, or another reaction altogether, may exist. Any barrier between the gas and the path's start wasn't searched for in DFT.", "zero_point_terms": "They are harmonic, from the vibrations of 17 atoms at and around the reacting bonds, with all the others held.", "warnings": "The optimiser's points go through the program's interface for dynamics, which can warn of a trajectory's energy whenever the search jumps to an unrelated structure. A real change of electronic state at a given structure shows against its single point, and is then listed as a doubt."}, "known_errors": ["This sort of step hasn't been checked against measurements on surfaces.", "A search with twice the effort and another seed led DFT to a highest saddle or a product over 0.1 eV lower in 8 of 28 repeated cases (by up to 1.19 eV), and to another sort of outcome in 3. On bare oxides alone, it found a lower one in 4 of 7. A finer k-mesh changed 14 cases' energies by 0.003 eV on average (0.4% of their mean size), and by at most 0.01.", "Molecules and crystals passed our check of the changes between like cases, against measured or tabulated enthalpies, which include the vibrations that these energies lack. r²SCAN+rVV10's mean errors, with their shares of the enthalpies' mean size, were 0.17 eV (5%) for 19 sublimations of halides, 0.10 eV (9%) for 13 gaseous dimers and adducts, 0.31 eV (33%) for 9 gas reactions that each exchange two to four F for Cl (half of it from InF₃ alone) and 0.33 eV (35%) for 4 reactions that form gaseous acetylacetonates. In the first two groups its values mostly lie above the enthalpies. On r²SCAN+rVV10's structures the four shares were 4, 8, 50 and 52% in HSE06-D3(BJ); 11, 10, 39 and 46% in rev-vdW-DF2; 43, 42, 41 and 53% in RPBE; 4, 5, 35 and 24% in ωB97M-V.", "Energies are electronic ones, extrapolated to no smearing, with no zero-point, thermal or entropy terms and no spin–orbit coupling. They hold for this slab and coverage, and the slab's size wasn't varied for this case.", "Products in which the halogen has also taken the site of one of the surface's O weren't sought, so the series leave out the few that turned up. "], "doubts": ["Some of these results are doubtful; see the notes after them."], "reacting_bonds": {"site_and_mechanism": "Ta goes to a bridging O that isn't bonded to that Hf atom", "bonds_to_form": ["F113–Hf99", "Ta109–O85"], "bonds_to_break": ["Ta109–F113"]}, "outcome": "One saddle was found on the path.", "values": [{"quantity": "barrier", "definition": "The energy of the saddle less that of the adsorbed complex. The path itself starts 0.44 eV above the latter, and no barrier between those two was calculated.", "eV": {"r²SCAN+rVV10": 0.58, "HSE06-D3(BJ)": 0.69, "rev-vdW-DF2": 0.69, "RPBE": 1.06, "ωB97M-V": 0.64}, "agreement": "The slab's 4 methods with dispersion span 0.11 eV, or 19% of r²SCAN+rVV10's value.", "zero_point_term_to_add_eV": {"r²SCAN+rVV10": 0.0}}, {"quantity": "saddle's energy from the gas", "definition": "The energy of the saddle less that of the reactants apart. It's negative where the saddle lies below the gas's level.", "eV": {"r²SCAN+rVV10": -3.0, "HSE06-D3(BJ)": -2.88, "rev-vdW-DF2": -2.32, "RPBE": -0.74, "ωB97M-V": -3.03}, "agreement": "The slab's 4 methods with dispersion agree on the sign, and span 0.71 eV, or 24% of r²SCAN+rVV10's value. RPBE, without dispersion, has the same sign as r²SCAN+rVV10.", "zero_point_term_to_add_eV": {"r²SCAN+rVV10": 0.04}}, {"quantity": "reverse barrier", "definition": "The energy of the saddle less that of the path's end.", "eV": {"r²SCAN+rVV10": 0.45, "HSE06-D3(BJ)": 0.49, "rev-vdW-DF2": 0.44, "RPBE": 0.52, "ωB97M-V": 0.4}, "agreement": "The slab's 4 methods with dispersion span 0.09 eV, or 20% of r²SCAN+rVV10's value.", "zero_point_term_to_add_eV": {"r²SCAN+rVV10": -0.01}}, {"quantity": "adsorption energy", "definition": "The energy of the adsorbed complex less that of the reactants apart. It's negative where the gas binds. That state is a chemically bound adduct, with Ta109–O106 formed. Only places near the reacting sites were searched.", "eV": {"r²SCAN+rVV10": -3.58, "HSE06-D3(BJ)": -3.57, "rev-vdW-DF2": -3.01, "RPBE": -1.8, "ωB97M-V": -3.67}, "agreement": "The slab's 4 methods with dispersion agree on the sign, and span 0.66 eV, or 18% of r²SCAN+rVV10's value. RPBE, without dispersion, has the same sign as r²SCAN+rVV10.", "zero_point_term_to_add_eV": {"r²SCAN+rVV10": 0.04}}, {"quantity": "reaction energy", "definition": "The energy of the path's end less that of the reactants apart. It's negative where the step releases energy. The product is the minimum in which this path ends, and may not be the lowest.", "eV": {"r²SCAN+rVV10": -3.45, "HSE06-D3(BJ)": -3.37, "rev-vdW-DF2": -2.76, "RPBE": -1.25, "ωB97M-V": -3.43}, "agreement": "The slab's 4 methods with dispersion agree on the sign, and span 0.69 eV, or 20% of r²SCAN+rVV10's value. RPBE, without dispersion, has the same sign as r²SCAN+rVV10.", "zero_point_term_to_add_eV": {"r²SCAN+rVV10": 0.06}}, {"quantity": "reaction energy to the lowest product found", "definition": "The same equation's energy, to a product that DFT relaxed from a given start, which came from a separate calculation of this gas's adsorption anywhere on this face. No path to that product is given. This case's series take this value. Its route or site: Ta goes to a bridging O of the same Hf atom. In it Hf99 is bonded to O96, O75, F110, O78, O105, O106 and O102; O106 is bonded to Ta109, Hf82 and Hf99; Ta109 is bonded to F112, F111, O106, F114, O102, F110 and O85; F113 is bonded to Hf89. In that product the ligand is mainly on another metal atom than the reacting one.", "eV": {"r²SCAN+rVV10": -4.12, "HSE06-D3(BJ)": -4.08, "rev-vdW-DF2": -3.36, "RPBE": -1.81, "ωB97M-V": -4.1}, "agreement": "The slab's 4 methods with dispersion agree on the sign, and span 0.76 eV, or 18% of r²SCAN+rVV10's value. RPBE, without dispersion, has the same sign as r²SCAN+rVV10."}], "rate_constants": {"about": "log₁₀ of rates in s⁻¹ over one saddle at one site, by harmonic transition-state theory. Each takes its method's energies, and r²SCAN+rVV10's quantum vibrations of the atoms that the zero-point terms cover, with those under 50 cm⁻¹ raised to that. The spread is that of the methods with dispersion. It isn't the whole error, since tunnelling, other paths, anharmonic motion and the other atoms' entropy are left out. None is given where a barrier is too low for the theory, or from a molecule that the method binds by under 3kT. They haven't been checked against measurements, and aren't rates of growth or etching.", "tables": [{"of": "From the adsorbed complex over the saddle. The molecule can desorb instead, so this doesn't rank gases by how readily they react.", "rates": [{"celsius": 150, "log10_per_second": {"r²SCAN+rVV10": 4.8, "HSE06-D3(BJ)": 3.4, "rev-vdW-DF2": 3.4, "RPBE": -1.0, "ωB97M-V": 4.0}, "spread_in_decades": 1.4}, {"celsius": 250, "log10_per_second": {"r²SCAN+rVV10": 6.1, "HSE06-D3(BJ)": 5.0, "rev-vdW-DF2": 5.0, "RPBE": 1.4, "ωB97M-V": 5.5}, "spread_in_decades": 1.1}, {"celsius": 350, "log10_per_second": {"r²SCAN+rVV10": 7.0, "HSE06-D3(BJ)": 6.1, "rev-vdW-DF2": 6.1, "RPBE": 3.1, "ωB97M-V": 6.5}, "spread_in_decades": 0.9}]}, {"of": "Backwards from the path's end over the saddle.", "rates": [{"celsius": 150, "log10_per_second": {"r²SCAN+rVV10": 7.0, "HSE06-D3(BJ)": 6.5, "rev-vdW-DF2": 7.0, "RPBE": 6.2, "ωB97M-V": 7.5}, "spread_in_decades": 1.0}, {"celsius": 250, "log10_per_second": {"r²SCAN+rVV10": 8.0, "HSE06-D3(BJ)": 7.6, "rev-vdW-DF2": 8.0, "RPBE": 7.3, "ωB97M-V": 8.4}, "spread_in_decades": 0.8}, {"celsius": 350, "log10_per_second": {"r²SCAN+rVV10": 8.6, "HSE06-D3(BJ)": 8.3, "rev-vdW-DF2": 8.7, "RPBE": 8.1, "ωB97M-V": 9.0}, "spread_in_decades": 0.7}]}]}, "notes": ["The bond Ta109–O85 is already made at the path's start, so the reagent is chemically bound there, and any barrier to that bond's forming is unknown."], "states": {"about": "All of these are r²SCAN+rVV10's, unless a key names another method. An atom's number is its place in the cell, and a bonded neighbour is any atom within about 1.3 times the sum of the covalent radii, which at a saddle can be a mere contact. Energies count from the surface before the step, with any arriving gas far away. An imaginary wavenumber is from DFT's curvature along a direction that the optimiser's model gave, so its size is a lower limit. A slab's gap and edges are those of the whole thin slab at its k-points, surface states and underside included, so they aren't the material's own. Where a molecule has no bound empty level, its LUMO is a state of its box. The dipole is the whole cell's, and is positive where its positive end is on top. A bond is called parted once it's over a fifth longer than at first, so its atoms can still be bonded neighbours.", "in_order": [{"state": "the surface before the step", "is": "a minimum", "bonded_neighbours_Å": {"O85": "Hf82 2.07, Hf92 2.10, Hf90 2.13", "Hf99": "O106 1.97, O75 1.99, O96 2.11, O78 2.24, O102 2.25, O105 2.26"}, "bader_charges_e": {"O85": -1.36, "Hf99": 2.69}, "gap_eV": {"r²SCAN+rVV10": 4.56, "HSE06-D3(BJ)": 5.67}, "band_edges_from_the_vacuum_eV": {"r²SCAN+rVV10": {"highest_filled": -6.86, "lowest_empty": -2.3}, "HSE06-D3(BJ)": {"highest_filled": -7.54, "lowest_empty": -1.87}}, "dipole_e_Å": 0.0}, {"state": "the arriving gas", "is": "a molecule of TaF₅", "lengths_Å": {"Ta109–F113": 1.84}, "bonded_neighbours_Å": {"Ta109": "F113 1.84, F110 1.84, F111 1.84, F112 1.88, F114 1.88", "F113": "Ta109 1.84"}, "bader_charges_e": {"Ta109": 3.21, "F113": -0.63}, "homo_lumo_gap_eV": {"r²SCAN+rVV10": 7.47, "HSE06-D3(BJ)": 9.0}}, {"state": "the adsorbed complex", "is": "a minimum off the path, the lowest that was found with the gas whole, which may lie at another site", "energy_eV": -3.58, "lengths_Å": {"Ta109–F113": 1.86, "Ta109–O106": 1.9, "F111–Hf99": 2.15}, "bonded_neighbours_Å": {"Hf99": "O96 2.04, O75 2.07, O78 2.12, O105 2.21, O102 2.24, O106 2.27, F111 2.15", "O106": "Ta109 1.90, Hf82 2.10, Hf99 2.27", "Ta109": "F112 1.85, F113 1.86, F110 1.87, F114 2.07, F111 2.07, O106 1.90", "F111": "Ta109 2.07, Hf99 2.15", "F113": "Ta109 1.86"}, "bader_charges_e": {"Hf99": 2.76, "O106": -1.27, "Ta109": 3.21, "F111": -0.75, "F113": -0.66, "sum over the atoms from the gas": -0.27}, "gap_eV": {"r²SCAN+rVV10": 4.18, "HSE06-D3(BJ)": 5.32}, "dipole_e_Å": -0.48, "other_bonds_since_the_reactants": "Hf88–F114, Hf99–F111 and O106–Ta109 formed"}, {"state": "the path's start", "is": "a minimum", "energy_eV": -3.14, "lengths_Å": {"F113–Hf99": 3.3, "Ta109–O85": 2.17, "Ta109–F113": 1.88}, "other_bonds_since_the_reactants": "Hf90–F111, Hf92–F114 and O106–Ta109 formed, and Ta109–F111 parted"}, {"state": "the saddle", "is": "a saddle", "energy_eV": -3.0, "lengths_Å": {"F113–Hf99": 2.5, "Ta109–O85": 2.19, "Ta109–F113": 2.01}, "angles_deg": {"Ta109–F113–Hf99": 99, "F113–Ta109–O85": 112}, "imaginary_wavenumber_per_cm": 71, "bonded_neighbours_Å": {"O85": "Hf82 2.14, Hf92 2.22, Hf90 2.29, Ta109 2.19", "Hf99": "O75 2.03, O96 2.11, O102 2.18, O78 2.19, O106 2.20, O105 2.20, F113 2.50", "Ta109": "F112 1.86, F110 1.86, F113 2.01, F114 2.02, F111 2.23, O106 1.96, O85 2.19", "F113": "Ta109 2.01, Hf99 2.50"}, "bader_charges_e": {"O85": -1.36, "Hf99": 2.75, "Ta109": 3.17, "F113": -0.72, "sum over the atoms from the gas": -0.33}, "gap_eV": {"r²SCAN+rVV10": 4.11, "HSE06-D3(BJ)": 5.24}, "dipole_e_Å": -0.65, "other_bonds_since_the_reactants": "Hf90–F111, Hf92–F114 and O106–Ta109 formed, and Ta109–F111 parted"}, {"state": "the path's end", "is": "a minimum", "energy_eV": -3.45, "lengths_Å": {"F113–Hf99": 1.92, "Ta109–O85": 2.15, "Ta109–F113": 3.39}, "bonded_neighbours_Å": {"O85": "Hf82 2.14, Hf90 2.24, Hf92 2.24, Ta109 2.15", "Hf99": "F113 1.92, O96 2.09, O105 2.16, O78 2.17, O75 2.17, O102 2.26, O106 2.39", "Ta109": "F110 1.84, F112 1.86, F114 2.01, F111 2.08, O106 1.85, O85 2.15", "F113": "Hf99 1.92"}, "bader_charges_e": {"O85": -1.37, "Hf99": 2.77, "Ta109": 3.1, "F113": -0.71, "sum over the atoms from the gas": -0.35}, "gap_eV": {"r²SCAN+rVV10": 4.03, "HSE06-D3(BJ)": 5.15}, "dipole_e_Å": -0.56, "other_bonds_since_the_reactants": "Hf90–F111, Hf92–F114 and O106–Ta109 formed, and Hf99–O106 parted"}]}, "structures": {"about": "Positions in Å of the reacting groups and the atoms that hold them, with the vacuum along +z. The minima and saddles are r²SCAN+rVV10's. The slab is periodic in its plane, so two bonded atoms may be printed a cell apart.", "the path's start": "O75 -0.24 2.69 12.30; O78 -3.01 3.57 12.61; Hf82 1.52 1.76 13.19; O85 0.18 0.22 13.87; Hf90 1.34 -1.71 13.55; Hf92 -1.90 -0.53 13.68; O96 0.12 5.07 13.86; Hf99 -1.24 3.46 13.85; O102 -2.38 1.64 14.19; O105 -2.32 5.32 14.32; O106 0.37 2.45 14.83; Ta109 0.17 0.76 15.97; F110 0.21 0.00 17.68; F111 1.16 -1.20 15.54; F112 1.97 1.10 16.31; F113 -1.06 1.94 16.77; F114 -1.42 -0.46 15.74", "the saddle": "O75 -0.25 2.70 12.31; O78 -3.00 3.58 12.62; Hf82 1.56 1.75 13.11; O85 0.17 0.27 13.81; Hf90 1.34 -1.68 13.57; Hf92 -1.90 -0.52 13.66; O96 0.11 5.06 13.87; Hf99 -1.24 3.44 13.92; O102 -2.38 1.58 14.06; O105 -2.32 5.31 14.34; O106 0.56 2.51 14.76; Ta109 0.15 0.96 15.88; F110 -0.18 0.67 17.70; F111 1.13 -1.02 15.57; F112 1.91 1.16 16.44; F113 -1.25 2.37 16.18; F114 -1.41 -0.32 15.72", "the path's end": "O75 -0.23 2.61 12.37; O78 -3.03 3.57 12.66; Hf82 1.53 1.75 13.10; O85 0.22 0.20 13.80; Hf90 1.34 -1.71 13.46; Hf92 -1.90 -0.51 13.67; O96 0.11 5.05 13.87; Hf99 -1.33 3.53 14.00; O102 -2.38 1.53 14.10; O105 -2.35 5.43 14.24; O106 0.52 2.35 14.94; Ta109 0.36 0.75 15.87; F110 -0.56 1.32 17.36; F111 1.24 -1.11 15.56; F112 1.97 0.88 16.78; F113 -1.73 3.42 15.87; F114 -1.28 -0.41 15.75"}, "notes_on_the_results": {"doubts": ["The path's start lies 0.44 eV above the adsorbed complex. No path up to it was converged, so a higher saddle may lie there."]}, "run_times": ["search for a molecule's low forms with the learned potential OrbMol-v2 (6 atoms): 13 s on 8 vCPUs (AMD EPYC).", "search for the step's paths with the learned potential PET-MAD and D3(BJ) (114 atoms): 6,663 s on 16 vCPUs (AMD EPYC).", "r²SCAN+rVV10 relaxation, with the learned potential PET-MAD choosing the steps, 10 runs (108 to 114 atoms): 38 to 126 s each on 16 vCPUs (AMD EPYC, AMD EPYC 9755, Intel Xeon).", "r²SCAN+rVV10 single point, with a search for lower electronic states, 13 runs (108 to 114 atoms): 98 to 340 s each on 16 vCPUs (AMD EPYC, AMD EPYC 9755, Intel Xeon, Intel Xeon 6975P-C).", "r²SCAN+rVV10 relaxation of a molecule in the DFT code, with the learned potential PET-MAD choosing the steps (6 atoms): 30 s on 8 vCPUs (Intel Xeon).", "r²SCAN+rVV10 single point of a molecule in the DFT code, with a search for lower electronic states (6 atoms): 41 s on 8 vCPUs (Intel Xeon).", "r²SCAN+rVV10 search for saddles and their ends in the DFT code, with the learned potential PET-MAD choosing the steps (114 atoms): 1,814 s on 16 vCPUs (Intel Xeon).", "search for the lowest product with the learned potential PET-MAD and D3(BJ) (114 atoms): 371 s on 16 vCPUs (AMD EPYC).", "rev-vdW-DF2 single point, with a search for lower electronic states, 3 runs (108 to 114 atoms): 52 to 142 s each on 16 vCPUs (AMD EPYC, AMD EPYC 9755).", "RPBE single point, with a search for lower electronic states, 3 runs (108 to 114 atoms): 41 to 89 s each on 16 vCPUs (AMD EPYC, AMD EPYC 9755).", "HSE06-D3(BJ) single point, with a search for lower electronic states, 3 runs (108 to 114 atoms): 21 to 24 s each on one H100.", "ωB97M-V single point, with a search for lower electronic states, 2 runs (114 atoms): 55 to 56 s each on one H100.", "rev-vdW-DF2 single point of a molecule in the DFT code, with a search for lower electronic states (6 atoms): 22 s on 8 vCPUs (AMD EPYC).", "RPBE single point of a molecule in the DFT code, with a search for lower electronic states (6 atoms): 16 s on 8 vCPUs (AMD EPYC).", "HSE06-D3(BJ) single point of a molecule in the DFT code, with a search for lower electronic states (6 atoms): 29 s on 8 vCPUs (AMD EPYC).", "ωB97M-V single point of a molecule in the DFT code, with a search for lower electronic states (6 atoms): 51 s on 8 vCPUs (AMD EPYC).", "ωB97M-V single point, with a search for lower electronic states (108 atoms): 42 s on one H200.", "rev-vdW-DF2 single points on 3 structures in the DFT code, with a search for lower electronic states (114 atoms): 258 s on 16 vCPUs (Intel Xeon 6975P-C).", "RPBE single points on 3 structures in the DFT code, with a search for lower electronic states (114 atoms): 224 s on 16 vCPUs (AMD EPYC 9755).", "HSE06-D3(BJ) single points on 3 structures in the DFT code, with a search for lower electronic states (114 atoms): 62 s on one H100.", "ωB97M-V single points on 3 structures in the DFT code, with a search for lower electronic states (114 atoms): 171 s on one H100.", "r²SCAN+rVV10 force constants by finite differences in the DFT code, 4 runs (108 to 114 atoms): 689 to 1,921 s each on 16 vCPUs (AMD EPYC, AMD EPYC 9755).", "r²SCAN+rVV10 force constants by finite differences in the DFT code (6 atoms): 146 s on 8 vCPUs (AMD EPYC)."]}